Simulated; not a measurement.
{"formula": "Ba(N3)2", "space_group": "P2_1/m", "property": "point defect", "of": {"defect": "N vacancy", "site": ["N", "2e", 0.7752, 0.25, 0.5813]}, "method": {"name": "HSE06 supercell at one k-point, with the atoms held where r²SCAN left them after a search in PBEsol, and corrected for its size", "program": "VASP 6.6.1, with our DFT code for the band gap and the permittivities, and pydefect 0.10.1 for the correction", "known_error": "Seven anion vacancies' levels were 0.5 eV from measured ones on average."}, "notes": ["Each charge's spin was chosen at a k-point that splits degenerate levels, and in PBEsol unless another came close there, so a higher one may be the true one. Only the nearest neighbours are listed, so longer bonds may be left out.", "The remaining notes are on the crystal's structure and ground state.", "r²SCAN makes azides too stable beside N₂. So an azide can seem stable though the real one would release energy by giving off N₂.", "The gap in r²SCAN is typically 20 to 30% too narrow, by our tests."], "caution": "Some of these results are doubtful; see the notes after them.", "values": {"host_band_gap_eV": 5.09, "stable_charges": [1, 0, -1], "transition_levels": [{"charges": "+1/0", "above_valence_band_eV": 3.61, "below_conduction_band_eV": 1.48}, {"charges": "0/-1", "above_valence_band_eV": 5.05, "below_conduction_band_eV": 0.04}]}, "structure": {"cell": {"a": 5.451, "b": 4.389, "c": 9.632, "beta": 99.26}, "sites": [["Ba", "2e", 0.1723, 0.25, 0.2174], ["N", "2e", 0.1384, 0.25, 0.9033], ["N", "2e", 0.3506, 0.25, 0.8923], ["N", "2e", 0.5613, 0.25, 0.8838], ["N", "2e", 0.709, 0.25, 0.3342], ["N", "2e", 0.7423, 0.25, 0.4576], ["N", "2e", 0.7752, 0.25, 0.5813]], "relaxed_in": "r²SCAN", "starting_structure": "a measured one from the Crystallography Open Database"}, "ground_state": {"method": "r²SCAN", "program": "our DFT code", "energy_above_hull_meV_per_atom": 65, "magnetic_order": "none"}, "notes_on_the_results": {"notes": ["From another starting structure this defect rearranged the whole cell, so a lower form exists, its energies are upper limits, and its levels may be wrong.", "Charges from +3 to −1 were calculated, in a supercell of 56 atoms whose images lie 10.3 Å apart. There, at one mean-value k-point, away from Γ, VASP relaxed eleven defect structures with PBEsol, and then, with r²SCAN, the best at each charge that the defect held. A relaxation stops, often at its first step in the second functional, once it is predicted to gain under 4 meV more in the first or 8 meV in the second, and that gain is counted. One that runs out of steps may have up to 50 meV left. The size correction (after Kumagai and Oba) uses a static permittivity of 5.3 to 8.1 by axis. Of three sites it is on the one that is lowest at a charge of +1, by 0.18 and 0.20 eV in PBEsol. Its other charges were started only there, and on another site its levels may differ. Of the six sites that N has, only three were calculated.", "VASP then ran HSE06 on three of the defect's structures and on the perfect cell, with the atoms held. Those are the states that were stable in r²SCAN or might become so, and the hybrid hasn't tested any other charge. The valence-band top is the perfect cell's highest level, moved by r²SCAN's step from its k-point to the true top, and the gap of 5.1 eV is HSE06's by our DFT code.", "As the Fermi level rises through the gap, the defect's charge goes from +1 to 0, then −1. (+1/0) lies 3.61 eV above the valence-band top and 1.48 eV below the conduction-band bottom. (0/−1) lies 5.05 eV above the valence-band top and 0.04 eV below the conduction-band bottom.", "Counting from the valence-band top, the study from r²SCAN's energies, in the same gap, has (+1/0) at 3.42 eV; (0/−1) at 4.72 eV.", "At a charge of +1, its nearest N (at first 1.18 Å away) moves about 0.85 Å inwards. At a charge of 0, with one unpaired electron and 89% of the atoms' spin on two N, one N atom nearby moves 1.2 Å, to lie between two empty sites, and then has 1 N at 1.18 Å, while one other N atom moves 1.0 Å towards the site. At a charge of −1, with two unpaired electrons and 75% of the atoms' spin on two N, one N atom nearby moves 1.2 Å, to lie between two empty sites, and then has 1 N at 1.23 Å, while one other N atom moves 1.1 Å towards the site.", "At a charge of −1, HSE06 leaves a force of 1.0 eV/Å, net of any in the perfect cell, on an atom, so that state might gain up to some tenths of an eV by relaxing.", "The level (0/−1) lies so near the conduction-band bottom that the charge −1 may not be stable. In the study in r²SCAN, the last electron at a charge of −1 is bound hardly more deeply, if at all, than one that traps itself in the perfect crystal, which gains 1.02 eV with its self-interaction avoided. So it may belong or pass to the host, and that charge may not be stable. HSE06 often makes so wide a gap too narrow, by a few tenths of an eV or, in the widest, by over 2 eV, so levels may lie further from one edge or both than is given, and one just inside the true gap may be missed.", "The remark that a lower form exists rests on a run at a charge of −4, beyond the charges that were calculated here. So a further charge may be stable, but that doesn't show a lower form at any of these."]}, "run_times": {"this_property": ["Our DFT code, r²SCAN single point (14 atoms, 48 k-points): 8 s on 4 vCPUs (AMD EPYC).", "Our DFT code, HSE06 single point with band energies (14 atoms, 24 k-points, bands at 1 k-point): 43 s on 16 vCPUs (AMD EPYC).", "Our DFT code, r²SCAN single point with band energies (14 atoms, 105 k-points, bands at 4 k-points): 11 s on 4 vCPUs (AMD EPYC).", "Our DFT code, r²SCAN DFPT Γ-point phonons, permittivity and Born charges with their ground state (14 atoms, 48 k-points, further k-points of its own for the field's response): 17 s on 16 vCPUs (AMD EPYC).", "pydefect, finite-size charge corrections, 13 runs: 2 to 3 s each on 4 vCPUs, summing to 28 s.", "Its runs, timed or not, include those on the perfect crystal, and the semilocal search for the defect's structures."]}}